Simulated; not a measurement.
{"formula": "CuInO3", "space_group": "R3m", "property": "electric field gradients and quadrupole couplings", "method": {"name": "r²SCAN", "program": "dft", "known_error": "In our tests on 74 crystals, 83 quadrupole couplings of various elements lay typically 10% from the measured ones, and within 25% four times in five, though small ones can be far off."}, "notes": ["The gradients are for atoms at rest. Vzz is the tensor's principal value of largest size. A coupling is the size of eQVzz/h, for the isotope's tabulated quadrupole moment Q (Stone, IAEA, INDC(NDS)-0833, 2021). A site's number counts its element's sites in the structure's order.", "Spin–orbit coupling is left out, which can move the gradients at and beside In. In our tests it moved some heavy elements' by next to nothing, and Bi's in Bi₂Se₃ by over half."], "caution": "Some of these results are doubtful; see the notes after them.", "values": {"sites": {"Cu": {"Vzz_1e21_V_per_m2": 13.5, "asymmetry": 0.0, "Vzz_axis": "along c (towards a neighbouring O)", "isotope": "63Cu", "quadrupole_coupling_size_MHz": 72.0, "highest_NQR_line_MHz": 36.0}, "In": {"Vzz_1e21_V_per_m2": 9.67, "asymmetry": 0.0, "isotope": "115In", "quadrupole_coupling_size_MHz": 181, "highest_NQR_line_MHz": 30.1}, "O1": {"Vzz_1e21_V_per_m2": 6.96, "asymmetry": 0.0, "isotope": "17O", "quadrupole_coupling_size_MHz": 4.31, "highest_NQR_line_MHz": 1.29}, "O2": {"Vzz_1e21_V_per_m2": -14.8, "asymmetry": 0.0, "isotope": "17O", "quadrupole_coupling_size_MHz": 9.19, "highest_NQR_line_MHz": 2.76}, "O3": {"Vzz_1e21_V_per_m2": 6.55, "asymmetry": 0.0, "isotope": "17O", "quadrupole_coupling_size_MHz": 4.06, "highest_NQR_line_MHz": 1.22}}}, "structure": {"cell": {"a": 3.403, "c": 16.849}, "sites": [["Cu", "3a", 0, 0, 0], ["In", "3a", 0, 0, 0.4954], ["O", "3a", 0, 0, 0.1089], ["O", "3a", 0, 0, 0.3392], ["O", "3a", 0, 0, 0.8906]], "relaxed_in": "r²SCAN", "starting_structure": "a calculated one from the Alexandria database"}, "ground_state": {"method": "r²SCAN", "program": "dft", "energy_above_hull_meV_per_atom": 85, "magnetic_order": "none"}, "notes_on_the_results": {"notes": ["By Löwdin's projections, Cu's d orbitals hold 9.14 electrons, and dxy + dx²−y² − (dxz + dyz)/2 − dz² is +0.48, with z along the axis of Vzz. These counts move charge from anions to cations, so they compare only between sites with like neighbours, and to about 0.03 electron. A positive imbalance makes Vzz more positive, but uneven p orbitals, which aren't counted, often outweigh it.", "At In, O1, O2 and O3, a coarser mesh of k-points may change the gradient by up to a quarter, or by 0.04 × 10²¹ V/m² where it is small.", "The remaining notes are on the crystal's structure and ground state.", "By the formula's charges, there are holes on its Cu or its anions, which r²SCAN may spread too far. So the real crystal may have moments or a gap, as most other salts with such holes do in our calculations."]}, "run_times": {"this_property": ["r²SCAN single point with electric field gradients (5 atoms, 6,912 k-points): 8 s on 16 vCPUs (AMD EPYC).", "r²SCAN single point with electric field gradients (5 atoms, 4,000 k-points): 26 s on 4 vCPUs (AMD EPYC).", "r²SCAN single point (5 atoms, 1,728 k-points): 16 s on 4 vCPUs (AMD EPYC).", "Together these used 4.9 vCPU-minutes."]}}